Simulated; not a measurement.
{"formula": "WTe2", "space_group": "Pmn2_1", "property": "the optical frequencies, with the atoms that move in each", "method": {"name": "lattice dynamics at Γ, starting from the crystal as relaxed in vdW-DF-cx", "program": "VASP 6.6.1", "run_in": "vdW-DF-cx", "as_run": ["VASP calculated the vibrations at Γ from displacements in vdW-DF-cx, for the relaxed crystal."], "in_general": "The harmonic frequencies at the zone centre of the primitive cell are calculated in the ground state's own method and magnetic order, for a metal or an insulator. They leave out the longitudinal shift, anharmonicity and the rest of the zone, so they can't show that a crystal is stable. Against 15 or more crystals' measurements, r²SCAN's and HSE06's highest frequency was typically 2 or 3% off, more if soft. Our DFT code gives the force constants, or VASP the forces on displaced atoms, from which our own scripts take them. The scripts impose the crystal's symmetry and the acoustic sum rule, and find the modes."}, "notes": ["VASP calculated the vibrations at Γ from displacements in vdW-DF-cx, for the relaxed crystal."], "caution": "Some of these results are doubtful; see the notes after them.", "values": {"lowest_optical_vibration_at_Γ_in_cm⁻¹": 9, "highest_vibration_at_Γ_without_the_longitudinal_shift_in_cm⁻¹": 234}, "structure": {"cell": {"a": 3.477, "b": 6.259, "c": 13.997}, "sites": [["W", "2a", 0, 0.0454, 0], ["W", "2a", 0, 0.6003, 0.4844], ["Te", "2a", 0, 0.2045, 0.3882], ["Te", "2a", 0, 0.3018, 0.8423], ["Te", "2a", 0, 0.6494, 0.096], ["Te", "2a", 0, 0.8548, 0.6421]], "relaxed_in": "vdW-DF-cx", "starting_structure": "a calculated one from the Materials Project"}, "notes_on_the_results": {"notes": ["Optical vibrations at Γ in cm⁻¹, each with the element that has the largest share of its kinetic energy: 9 (57% Te), 26 (57% Te), 28 (54% Te), 76 (83% Te), 87 (84% Te), 87 (64% Te), 90 (65% Te), 111 (99% Te), 112 (100% Te), 114 (82% Te), 115 (94% Te), 117 (93% Te), 119 (81% Te), 125 (93% Te), 128 (83% Te), 129 (91% Te), 132 (89% Te), 133 (89% Te), 134 (85% Te), 153 (52% W), 154 (51% W), 157 (89% Te), 161 (87% Te), 162 (63% W), 163 (64% W), 174 (60% Te), 175 (62% Te), 207 (79% W), 208 (81% W), 212 (64% W), 214 (61% W), 233 (51% W), 234 (51% Te).", "The lowest frequency is too near zero to tell whether the crystal would distort, since for such a vibration a real one under 20 cm⁻¹ can't be told from an imaginary one.", "Each element's frequency in cm⁻¹, if one of its atoms moved in every primitive cell, all in step, with the other atoms held, as a root mean square over sites and directions: W 157 and Te 131. That leaves out the forces between an atom and its own copies, the nearest 3.5 Å away, so an atom that moved alone could be far faster. The root mean square of all the frequencies at Γ, with the three acoustic ones as zero, is 140 cm⁻¹."], "on_the_method": {"caveats": ["The lowest frequency is too near zero to tell whether the crystal would distort, since for such a vibration a real one under 20 cm⁻¹ can't be told from an imaginary one."]}}, "run_times": {"this_calculation": ["VASP, vdW-DF-cx forces in one displaced cell for Γ phonons, 24 runs (12 atoms, 294 k-points): 7.1 to 14 min each on 16 vCPUs, summing to 4.1 h."]}}